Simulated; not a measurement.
{"formula": "Cs2PaI6", "space_group": "Fm-3m", "property": "relaxed structure and formation energy", "method": {"name": "r²SCAN+rVV10", "program": "dft", "known_error": "On compounds of Pa to Cm in our tests, with or without rVV10, it missed over 50 measured formation enthalpies by 0.07 to 0.08 eV per atom and 147 volumes by 2.2% on average. Its competing phases and elements may have used any of our builds. Put on one zero, their energies agreed within 0.13 meV per atom in nine of ten, but about one magnetic run in fifty ended in another state."}, "notes": ["A learned potential took the relaxation's first steps, and DFT finished it. No distortion of lower symmetry was looked for, except any that an order of spins or orbitals brings, so the crystal may be unstable against one.", "The values with spin–orbit coupling rest on a further run, with no atom moved and the spins started along c. All the others leave it out. With Pa to Cm we haven't tested the coupling's effect on the formation energy against measurement, and it can differ much between functionals and between programs.", "The hull is built from a list of measured and predicted phases of these elements, in the same method. Most of those were relaxed by a learned potential and then loosely by DFT, which in a few left the potential's cell as it was.", "In our tests the cohesive energies of Th to Cm missed by up to 1 eV per atom.", "The formation energy is relative to bcc Cs, tetragonal Pa and solid I₂.", "Our list of phases has no other structure of this formula, so none was compared.", "Few compounds of Pa have been made, so a missing competing phase is likelier than usual.", "A partly filled 5f shell has several states in r²SCAN, and a calculation can end in one that is up to 0.1 eV per atom above the lowest, with another gap and another ranking of the magnetic orders.", "The moments on protactinium are the spins alone, without the orbital moment, which opposes the spin and is usually as large or larger. The real moments on protactinium, and their order, may be quite different, or they may vanish.", "Protactinium has no stable isotope, so this crystal is radioactive.", "Its gap is called direct or indirect in the zone of the magnetic cell, which is twice as large as the crystal's primitive cell and folds its bands. r²SCAN puts the filled 5f levels of protactinium too high and the empty ones too low, so the real gap may be much wider than r²SCAN's, as it was by 1.5 to 2 eV in our tests of three dioxides.", "With spin–orbit coupling a gap in r²SCAN+rVV10 is usually too narrow, so it needn't be nearer the real one than the gap without.", "r²SCAN+rVV10 can choose the wrong magnetic order, or give one to a crystal that really has none."], "caution": "Some of these results are doubtful; see the notes after them.", "structure": {"cell": {"a": 11.873}, "sites": [["Cs", "8c", 0.25, 0.25, 0.25], ["Pa", "4a", 0, 0, 0], ["I", "24e", 0.2544, 0, 0]], "relaxed_in": "r²SCAN+rVV10", "before_relaxation": {"source": "a calculated one from the Open Quantum Materials Database", "space_group": "Fm-3m", "cell": {"a": 12.252}, "sites": [["Cs", "8c", 0.25, 0.25, 0.25], ["Pa", "4a", 0, 0, 0], ["I", "24e", 0.2481, 0, 0]]}}, "values": {"formation_energy_eV_per_atom": -1.514, "energy_above_hull_meV_per_atom": 0, "cohesive_energy_eV_per_atom": 3.42, "band_gap_eV": 1.14, "gap_is_direct": true, "least_direct_gap_eV": 1.14, "density_g_per_cm3": 4.99, "volume_Å3_per_atom": 46.49, "magnetic_order": "antiferromagnetic", "kind_of_order_is_decided_in_this_method": true, "net_moment_μB_per_formula_unit": 0.0, "formation_energy_with_spin_orbit_eV_per_atom": -1.502, "band_gap_with_spin_orbit_eV": 0.93, "dimensions_of_bonding": 3, "is_polar": false, "nearest_neighbours_Å": {"Pa–I": 3.02, "Cs–I": 4.2}, "neighbours": {"Cs": "12 I at 4.20 Å [CsI₁₂ cuboctahedron]", "Pa": "6 I at 3.02 Å [PaI₆ octahedron]", "I": "1 Pa at 3.02 Å and 4 Cs at 4.20 Å"}, "lowest_mixture_of_other_formulas": [{"formula": "PaI4", "space_group": "P2_1/c", "share_of_atoms": 0.556, "formation_energy_eV_per_atom": -1.122, "structure_is_by_analogy": true}, {"formula": "CsI", "space_group": "Pm-3m", "share_of_atoms": 0.444, "formation_energy_eV_per_atom": -1.802, "structure_is_from": "the Materials Project"}], "energy_above_that_mixture_meV_per_atom": -90}, "notes_on_the_results": {"notes": ["The relaxed crystal is itself among the listed phases, one from OQMD.", "The spins lie 8.4 Å or more apart and hardly couple, so they would be paramagnetic at all but the lowest temperatures.", "Its band edges weren't searched for again with spin–orbit coupling, so its gap with that may be too wide."]}, "run_times": {"relaxation_and_ground_state": ["The learned potential PET-MAD, first guess at the structure, which DFT may not use (9 atoms): 14 s on 4 vCPUs (Intel Xeon).", "r²SCAN+rVV10 single point, 6 runs: from 8 s (9 atoms, 3×3×3 k-mesh, spin-polarised, light settings) to 28 s (18 atoms, 16 k-points, spin-polarised, light settings) on 4 vCPUs, summing to 1.7 min.", "r²SCAN+rVV10 relaxation (9 atoms, 3×3×3 k-mesh, spin-polarised, 5 steps): 36 s on 4 vCPUs (Intel Xeon).", "r²SCAN+rVV10 relaxation, 3 runs (spin-polarised, 2 steps): from 10 s (9 atoms, 5×5×5 k-mesh) to 18 s (18 atoms, 64 k-points) on 16 vCPUs (AMD EPYC), summing to 38 s.", "r²SCAN+rVV10 single point with band energies, 3 runs (18 atoms, spin-polarised): from 12 s (8 k-points, bands at 9 k-points) to 47 s (64 k-points, bands at 15 k-points) on 16 vCPUs, summing to 83 s.", "r²SCAN+rVV10+SOC single point with band energies (18 atoms, 8 k-points, bands at 9 k-points): 43 s on 16 vCPUs (AMD EPYC).", "Together these used 54 vCPU-minutes."]}}